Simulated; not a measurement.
{"formula": "Ta4MnSi", "space_group": "P4/mcc", "property": "Bader charges", "method": {"name": "r²SCAN, with Bader's analysis of the density", "program": "our DFT code", "known_error": "In our tests on over 100 crystals, our DFT code's and VASP's mean charges of an element differed by 0.01 e in the median, and by about 0.3 e at most, in perchlorates, where our DFT code's match a calculation with all the electrons."}, "notes": ["A Bader charge is not an oxidation state: in a salt it's usually smaller, and in an alloy it also counts how the atoms share the space.", "Our own script averages the atoms' charges, and gives any maximum of the density on a bond between two like atoms of a non-metal or metalloid to those atoms.", "Electrons between the atoms, as in an electride, count as an atom's unless the density has a maximum there.", "The values leave out spin–orbit coupling.", "The remaining notes are on the crystal's structure and ground state.", "r²SCAN can give a metal moments that are too large, or that the real one lacks, and can choose the wrong order."], "structure": {"cell": {"a": 6.212, "c": 5.046}, "sites": [["Ta", "8m", 0.1547, 0.3341, 0], ["Mn", "2a", 0, 0, 0.25], ["Si", "2c", 0.5, 0.5, 0.25]], "relaxed_in": "r²SCAN", "starting_structure": "a calculated one from the Alexandria database"}, "values": {"mean_charges_e": {"Ta": 0.6, "Mn": -1.05, "Si": -1.36}, "mean_basin_volumes_Å3": {"Ta": 16.5, "Mn": 14.3, "Si": 17.1}}, "ground_state": {"method": "r²SCAN", "program": "our DFT code", "energy_above_hull_meV_per_atom": 92, "magnetic_order": "antiferromagnetic"}, "run_times": {"this_property": ["Our DFT code, r²SCAN single point with Bader charges (24 atoms, 216 k-points, spin-polarised): 2.0 min on 16 vCPUs (Intel Xeon)."]}}